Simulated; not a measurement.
{"formula": "Sc6CoP2", "space_group": "P-62m", "property": "magnetic moments under pressure", "method": {"name": "r²SCAN, from cells of slightly less and more volume with the shape and atoms relaxed, at 0 K", "program": "dft", "known_error": "In our tests of r²SCAN on three strongly magnetic metals, the net moment's fall with pressure was within 12% of the measured one in two of them, but three times too small in YFe₂, and in 29 crystals whose d ln m/d ln V was 1 or more, another meta-GGA found no magnetic order in half, and typically differed by a factor of two in the rest."}, "notes": ["The remaining notes are on the crystal's structure and ground state.", "r²SCAN puts the magnetic metals Cr, Fe and Co too low in energy beside many of their compounds, so one that has been made can seem unstable, most of all where that element is among its competing phases.", "r²SCAN can give a metal moments that are too large, or that the real one lacks, and can choose the wrong order."], "values": {"log_moment_slope_with_log_volume": 0.59, "hydrostatic_bulk_modulus_GPa": 90.4}, "structure": {"cell": {"a": 7.21, "c": 3.758}, "sites": [["Sc", "3f", 0.4089, 0, 0], ["Sc", "3g", 0.7511, 0, 0.5], ["Co", "1a", 0, 0, 0], ["P", "2d", "1/3", "2/3", 0.5]], "relaxed_in": "r²SCAN", "starting_structure": "a calculated one from the Open Quantum Materials Database"}, "ground_state": {"method": "r²SCAN", "program": "dft", "energy_above_hull_meV_per_atom": 37, "magnetic_order": "ferromagnetic"}, "notes_on_the_results": {"notes": ["With 2% less and more volume (steps of 0.02 in ln V), and the shape and atoms relaxed, in the same magnetic order, the pressure changes by +1.88 and −1.74 GPa, which is a bulk modulus of 90.4 GPa. Each 1% of volume changes a by 0.29% and c by 0.41%.", "The integral of the spin density's size, which is 0.49 μB per atom, changes by −1.18% when squeezed and by +1.17% when stretched, so d ln m/d ln V is 0.59. The net moment changes by −0.004 and +0.004 μB per formula unit."]}, "run_times": {"this_property": ["r²SCAN relaxation in a fixed cell, 5 runs (9 atoms, 637 k-points, spin-polarised): from 23 s (1 step) to 58 s (3 steps) on 16 vCPUs (Intel Xeon), summing to 3.2 min."]}}